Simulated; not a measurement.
{"formula": "K3NpV2Se6", "space_group": "C2/m", "property": "Mössbauer parameters", "of": {"nucleus": "237Np"}, "method": {"name": "r²SCAN+rVV10", "program": "dft", "known_error": "In our tests its isomer shifts missed 6 measured ones by 6 mm/s on average, of a range of 92."}, "notes": ["The parameters are for atoms at rest. They are calculated with harder PAW data than usual. Velocities are for the γ ray of 59.54 keV. The coupling is eQVzz, for the ground level's tabulated quadrupole moment Q of +3886 mb (Stone, IAEA, INDC(NDS)-0833, 2021).", "The isomer shift is against NpAl₂, from the density at the nucleus by a straight line that is fitted to the measured shifts of 6 sites. So few sites, of which only one is in a metal, make the known error itself unsure. The one of Np(VI) was missed by 16 mm/s when it was left out of the fit. We haven't compared this nucleus's calculated couplings with measured ones.", "Spin–orbit coupling is left out, which can move the gradients at and beside Np. In our tests it moved some heavy elements' by next to nothing, and Bi's in Bi₂Se₃ by over half.", "The gradients are those of the magnetic state, whose order, uneven filling of the orbitals or slight distortion can give a site a gradient or an asymmetry that the structure's symmetry forbids.", "The remaining notes are on the crystal's structure and ground state.", "A partly filled 5f shell has several states in r²SCAN, and a calculation can end in one that is up to 0.1 eV per atom above the lowest, with another gap and another ranking of the magnetic orders.", "The ground state's moments on neptunium are the spins alone, without the orbital moments that spin–orbit coupling brings. The real moments on neptunium, and their order, may be quite different, or they may vanish.", "Without a U, r²SCAN+rVV10 can turn an insulating sulfide or selenide with moments into a metal, as r²SCAN did GaV₄S₈ in our tests, though most such metals had no gap in HSE06 either.", "r²SCAN+rVV10 can give a metal moments that are too large, or that the real one lacks, and can choose the wrong order."], "caution": "The crystal's structure or ground state is in some doubt; see the notes after the results.", "structure": {"cell": {"a": 6.863, "b": 11.888, "c": 7.827, "beta": 107.09}, "sites": [["K", "2a", 0, 0, 0], ["K", "4g", 0, 0.3378, 0], ["Np", "2d", 0, 0.5, 0.5], ["V", "4h", 0, 0.1671, 0.5], ["Se", "4i", 0.2108, 0, 0.6924], ["Se", "8j", 0.2416, 0.3234, 0.6943]], "relaxed_in": "r²SCAN+rVV10", "starting_structure": "a calculated one from the Alexandria database"}, "values": {"sites": {"Np": {"isomer_shift_mm_per_s": 3, "quadrupole_coupling_mm_per_s": null}}}, "ground_state": {"method": "r²SCAN+rVV10", "program": "dft", "energy_above_hull_meV_per_atom": 6, "magnetic_order": "ferromagnetic", "kind_of_order_is_decided_in_this_method": false}, "notes_on_the_results": {"notes": ["At Np the calculation gives a quadrupole coupling eQVzz of −9.00 mm/s, from Vzz = −4.60 at 44° to its shortest bond (to Se) and η = 0.23, with Vzz in 10²¹ V/m².", "No quadrupole coupling is given as a value, since the f shell may be partly filled, and this calculation can't be relied on for which of its orbitals are filled.", "No hyperfine field is given, since at Np it usually comes mostly from the 5f electrons' orbital moment, which needs spin–orbit coupling.", "The remaining notes are on the crystal's structure and ground state.", "The magnetic order is undecided, since the lowest states are too close to rank with confidence.", "The ground state's Fermi level lies about 0.1 eV below a gap of about 0.7 eV, with 1 hole between them for every 12 atoms. r²SCAN puts the filled 5f levels of neptunium too high and the empty ones too low, which can close a gap, and then makes its magnetic order unreliable."]}, "run_times": {"this_property": ["r²SCAN+rVV10 single point with electric field gradients, 2 runs (12 atoms, spin-polarised, 800 eV cutoff): 3.6 min (294 k-points) and 5.2 min (640 k-points) on 16 vCPUs (AMD EPYC)."]}}